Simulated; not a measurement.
{"formula": "HfVIr", "space_group": "Imma", "property": "orbital make-up of the electronic states", "method": {"name": "r²SCAN, with Löwdin's projections of the states", "program": "our DFT code", "known_error": "In our tests on 61 crystals, our DFT code and VASP agreed within 0.05 eV on a centre and 1 point on a share nine times in ten, but another choice of orbitals often changes a share by 10 to 60% of itself, and typically moves a centre by 0.1 eV, or by 0.3 for an early metal's d and 0.7 for a metal's p."}, "notes": ["Our DFT code projects the states on free atoms' orbitals, made orthogonal by Löwdin's method, and our own script averages over energy, so counts and shares are approximate.", "A shell's centre is the mean energy of the middle 80% of its filled states, over all its element's atoms, and its marks are the means around their 10% and 90% points. Its count includes its share of the bonds, so a formally empty shell has one too.", "Energies are from the Fermi level, and states are counted down to −12 eV, or −17 for Hf 5d and V 3d. A shell may have gaps between its marks, so its centre is a mean and needn't be a level. Weight in a distant band can pull a mark far out, and the centre too.", "Densities of states are of both spins, and are converged to about 5%, except beside narrow peaks and in dips. Those at the Fermi level are averaged over about 0.1 eV, so beside a steep edge they take in its tail.", "The rest of the states lies in shells that aren't named, such as most elements' outer s, or in no orbital, as between the atoms. Most metals' empty p shells aren't projected on, so their neighbours' counts and shares take in part of that weight.", "These states are calculated without spin–orbit coupling, which would split Hf 5d and Ir 5d."], "values": {"filled_shells": {"Hf 5d": {"electrons_per_atom": 3.1, "centre_eV": -2.51, "lower_mark_eV": -5.2, "upper_mark_eV": -0.6}, "V 3d": {"electrons_per_atom": 3.9, "centre_eV": -1.96, "lower_mark_eV": -4.7, "upper_mark_eV": -0.4}, "Ir 5d": {"electrons_per_atom": 7.9, "centre_eV": -3.79, "lower_mark_eV": -5.4, "upper_mark_eV": -1.7}}, "states_at_the_fermi_level_per_eV_per_atom": 0.58, "mean_states_per_eV_per_atom_in_ranges_from_the_fermi_level": {"−1.5 to 0 eV": 0.89, "−0.3 to 0 eV": 0.58, "0 to 0.3 eV": 0.73, "0 to 1.5 eV": 1.02}, "shares_at_the_fermi_level_percent": {"V 3d": 47, "Hf 5d": 26, "Ir 5d": 17, "the rest": 10}, "states_at_the_fermi_level_per_eV_per_atom_of_its_element": {"Hf 5d": 0.44, "V 3d": 0.82, "Ir 5d": 0.29}}, "structure": {"cell": {"a": 4.951, "b": 5.421, "c": 7.206}, "sites": [["Hf", "4e", 0, 0.25, 0.6221], ["V", "4c", 0.25, 0.25, 0.25], ["Ir", "4a", 0, 0, 0]], "relaxed_in": "r²SCAN", "starting_structure": "a calculated one, made by putting other elements into a structure from the Materials Project or the Crystallography Open Database and relaxing it with the learned potential PET-OMat"}, "ground_state": {"method": "r²SCAN", "program": "our DFT code", "energy_above_hull_meV_per_atom": 0, "magnetic_order": "none"}, "notes_on_the_results": {"notes": ["Within 1.5 eV of the Fermi level the density of states, per eV and atom and averaged over about 0.1 eV, is highest (1.51) at −1.40 eV. It stays above half of that from −2.38 to −0.98 eV, which reaches beyond those 1.5 eV. Within 1.5 eV of the Fermi level it is lowest (0.55) at −0.10 eV."]}, "run_times": {"this_property": ["Our DFT code, r²SCAN single point with density of states (6 atoms, 9×9×9 k-mesh, 16×16×16 k-mesh for the density of states): 23 s on 16 vCPUs (AMD EPYC)."]}}